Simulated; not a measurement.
{"formula": "Bi2ZnZrO6", "space_group": "R3", "property": "point defect", "of": {"defect": "Bi on Zn's site"}, "method": {"name": "HSE06 supercell at one k-point, with the atoms held where r²SCAN left them after a search in PBEsol, and corrected for its size", "program": "VASP 6.6.1, with our DFT code for the band gap and the permittivities, and pydefect 0.10.1 for the correction"}, "notes": ["Charges from +3 to −1 were calculated, in a supercell of 60 atoms whose images lie 10.0 Å apart. There, at one mean-value k-point, away from Γ, VASP relaxed 19 defect structures with PBEsol, and then, with r²SCAN, the best at each charge that the defect held. A relaxation stops, often at its first step in the second functional, once it is predicted to gain under 4 meV more in the first or 8 meV in the second, and that gain is counted. One that runs out of steps may have up to 50 meV left. The size correction (after Kumagai and Oba) uses a static permittivity of 26 to 39 by axis.", "Only the nearest neighbours are listed, so longer bonds may be left out.", "In such a compound of Bi, HSE06's gap may be too wide as well as too narrow, and the levels' depths err with it.", "The remaining notes are on the crystal's structure and ground state.", "With spin–orbit coupling a gap in r²SCAN is usually too narrow, so it needn't be nearer the real one than the gap without."], "caution": "Some of these results are doubtful; see the notes after them.", "structure": {"cell": {"a": 5.761, "c": 14.417}, "sites": [["Bi", "3a", 0, 0, 0], ["Bi", "3a", 0, 0, 0.4999], ["Zn", "3a", 0, 0, 0.2215], ["Zr", "3a", 0, 0, 0.7154], ["O", "9b", 0.0991, 0.3549, 0.7763], ["O", "9b", 0.0974, 0.7345, 0.2766]], "relaxed_in": "r²SCAN", "starting_structure": "a calculated one from the Alexandria database"}, "values": {"host_band_gap_eV": 4.26, "stable_charges": null, "transition_levels": [{"charges": "+3/+1", "above_valence_band_eV": null, "below_conduction_band_eV": null}, {"charges": "+1/-1", "above_valence_band_eV": 3.18, "below_conduction_band_eV": 1.08}]}, "ground_state": {"method": "r²SCAN", "program": "our DFT code", "energy_above_hull_meV_per_atom": 74, "magnetic_order": "none"}, "notes_on_the_results": {"notes": ["VASP then ran HSE06 on five of the defect's structures and on the perfect cell, with the atoms held. Those are the states that were stable in r²SCAN or might become so, and the hybrid hasn't tested any other charge. The valence-band top is the perfect cell's highest level, moved by r²SCAN's step from its k-point to the true top, and the gap of 4.3 eV is HSE06's by our DFT code. These values leave out spin–orbit coupling, which narrows the ground state's gap by 0.44 eV.", "The study in r²SCAN has these doubts. At a charge of +3, but for the move of the valence-band top to HSE06's, holes are bound hardly more deeply than in the perfect crystal, if at all, and may lie on the host. So that charge isn't counted. Whether a charge more positive than +1 is stable isn't known, since that turns on an energy that this method can't give. The hybrid ran only on its structures, so a level beside a charge of +3 isn't settled here either.", "As the Fermi level rises through the gap, the defect's charge seems to go from +3 to +1, then −1. (+3/+1) isn't settled, and came out 1.19 eV above the valence-band top and 3.06 eV below the conduction-band bottom. It takes more than one electron at once (negative U), and there the charge +2 lies 0.24 eV higher. (+1/−1) lies 3.18 eV above the valence-band top and 1.08 eV below the conduction-band bottom. It takes more than one electron at once (negative U), and there the charge 0 lies 0.31 eV higher.", "Counting from the valence-band top, the study from r²SCAN's energies, in the same gap, has (+3/+1) at 1.25 eV; (+1/−1) at 3.16 eV. Not all of that study's levels are settled.", "At a charge of +3, it has 6 O at 2.08 to 2.15 Å, where Zn had 6 O at 2.04 to 2.29 Å. At a charge of +1, it has 6 O at 2.30 to 2.33 Å, where Zn had 6 O at 2.04 to 2.29 Å. At a charge of −1, it has 6 O at 2.31 to 2.38 Å, where Zn had 6 O at 2.04 to 2.29 Å, and lies 0.4 Å off the site, and 3 O atoms have moved 0.7 to 0.9 Å off their sites.", "The remaining notes are on the crystal's structure and ground state.", "Without spin–orbit coupling, a wide gap in r²SCAN of an oxide of Bi is typically within about 10% of the measured edge of absorption."], "on_the_method": {"known_error": "This sort of defect wasn't checked systematically, but donors' levels deeper than 0.1 eV were 0.3 eV from measured ones on average, and anion vacancies' 0.5 eV."}}, "run_times": {"this_property": ["Our DFT code, r²SCAN single point (10 atoms, 4×4×4 k-mesh): 6 s on 4 vCPUs (AMD EPYC).", "Our DFT code, HSE06 single point with band energies (10 atoms, 50 k-points, bands at 2 k-points): 28 s on 16 vCPUs (Intel Xeon).", "Our DFT code, r²SCAN single point with band energies (10 atoms, 5×5×5 k-mesh, bands at 4 k-points): 9 s on 4 vCPUs (AMD EPYC).", "Our DFT code, r²SCAN DFPT Γ-point phonons, permittivity and Born charges with their ground state (10 atoms, 4×4×4 k-mesh, further k-points of its own for the field's response): 21 s on 16 vCPUs (AMD EPYC).", "pydefect, finite-size charge corrections, 24 runs: 2 to 3 s each on 4 vCPUs, summing to 56 s.", "Its runs, timed or not, include those on the perfect crystal, and the semilocal search for the defect's structures."]}}